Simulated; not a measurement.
{"formula": "MnSn(PO4)2", "space_group": "P2_1/m", "property": "magnetic ground state among collinear orders", "method": {"name": "r²SCAN+U (U = 1.7 eV on Mn)", "program": "dft", "known_error": "On oxides and halides with a U in our tests, it told rightly whether a magnet has a net moment or is an antiferromagnet in 158 of 184, missed measured ordered moments by 0.3 μB on average, and gave an order to 10 of 11 that really have none. Its competing phases and elements may have used one too. Put on one zero, their energies agreed within 0.13 meV per atom in nine of ten, but about one magnetic run in fifty ended in another state."}, "notes": ["The moments are spins alone, and a site's is that within a sphere whose radius is about 0.4 of its atom's shortest bond.", "The values with spin–orbit coupling rest on a further run, with no atom moved and the spins started along c. All the others leave it out.", "In our tests on oxides of divalent Mn or Ni, the gap in r²SCAN with a U was mostly too narrow, by up to 1.8 eV."], "caution": "Some of these results are doubtful; see the notes after them.", "values": {"magnetic_order": "antiferromagnetic", "kind_of_order_is_decided_in_this_method": true, "net_moment_μB_per_formula_unit": 0.0, "site_moments_μB": {"Mn": [4.17, -4.17]}, "with_spin_orbit": {"sizes_of_spin_moments_μB": {"Mn": 4.17}}, "without_it_on_the_same_k_points": {"sizes_of_spin_moments_μB": {"Mn": 4.17}}, "list_of_orders": [{"order": "the ground state's order (spins opposed in all of the Mn–Mn pairs at 4.95 Å, half at 5.43 Å and half at 6.35 Å)", "energy_meV_per_magnetic_atom": -3.2}, {"order": "spins opposed in none of the Mn–Mn pairs at 4.95 Å, half at 5.43 Å and half at 6.35 Å", "energy_meV_per_magnetic_atom": -2.5}, {"order": "spins opposed in all of the Mn–Mn pairs at 4.95 Å, all at 5.43 Å and all at 6.35 Å", "energy_meV_per_magnetic_atom": -2.0}, {"order": "spins opposed in all of the Mn–Mn pairs at 4.95 Å, all at 5.43 Å and none at 6.35 Å", "energy_meV_per_magnetic_atom": -2.0}, {"order": "parallel spins", "energy_meV_per_magnetic_atom": 0}]}, "structure": {"cell": {"a": 4.952, "b": 5.975, "c": 10.026, "beta": 90.64}, "sites": [["Mn", "2e", 0.0724, 0.25, 0.2234], ["Sn", "2e", 0.435, 0.25, 0.7189], ["P", "2e", 0.6069, 0.25, 0.4129], ["P", "2e", 0.8677, 0.25, 0.9042], ["O", "2e", 0.1675, 0.25, 0.8667], ["O", "2e", 0.307, 0.25, 0.395], ["O", "2e", 0.6865, 0.25, 0.5621], ["O", "2e", 0.8407, 0.25, 0.0521], ["O", "4f", 0.2864, 0.5523, 0.1676], ["O", "4f", 0.253, 0.5459, 0.6569]], "relaxed_in": "r²SCAN+U (U = 1.7 eV on Mn)", "starting_structure": "a calculated one from the Materials Project"}, "ground_state": {"method": "r²SCAN+U", "program": "dft", "energy_above_hull_meV_per_atom": 32}, "notes_on_the_results": {"notes": ["By their coarse meshes of k-points, the list's energies can be several meV off.", "Spins are opposed in all of the Mn–Mn pairs at 4.95 Å and in half at 5.43 Å. The spins form (112) layers 1.4 to 1.6 Å apart, two up and two down.", "This is the lowest state found from ten collinear starts. The list's distances and energies, per Mn, are from rougher runs with fewer k-points, on the structure relaxed from parallel spins. With the full k-points, and relaxed only where that promised a gain, this state lies 3.2 meV per Mn below parallel spins. Relaxing this order promised next to no gain, so its structure is the one to which the parallel start relaxed. The list leaves out further states, from −1.4 up."]}}